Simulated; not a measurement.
{"formula": "PrNb3O9", "space_group": "P2_1/c", "property": "relaxed structure and formation energy", "method": {"name": "r²SCAN", "program": "our DFT code", "known_error": "On compounds of trivalent lanthanides with 4f in the core in our tests, it missed measured volumes by 1.5% and five formation enthalpies by 0.1 eV per atom on average. Its competing phases and elements may have used any of our builds. Put on one zero, their energies agreed within 0.13 meV per atom in nine of ten, but about one magnetic run in fifty ended in another state."}, "notes": ["A learned potential took the relaxation's first steps, and DFT finished it. No distortion of lower symmetry was looked for, except any that an order of spins or orbitals brings, so the crystal may be unstable against one.", "The hull is built from a list of measured and predicted phases of these elements, in the same method. Most of those were relaxed by a learned potential and then loosely by DFT, which in a few left the potential's cell as it was.", "A label such as Nb1 counts that element's sites, in the structure's order.", "The formation energy is relative to double hcp Pr, bcc Nb and O₂ molecules.", "Pr is calculated as trivalent, with its 4f electrons held in the core, so their moment and levels are left out. Its PAW file is pslibrary's, regenerated with an added f projector that was set by agreement with VASP.", "Holding 4f in the core leaves false steps in formation energy from one lanthanide to the next. In our tests against measurement, and relative to La₂O₃, the sesquioxides in plain r²SCAN are bound too weakly by 0.4 eV for each Pr, 0.25 for Nd and 0.1 for Sm, and too strongly by up to 0.1 for Tb to Er and 0.2 for Tm. Gd's and Lu's, with 4f in the valence, are 0.15 and 0.2 too weak on that scale. The steps are smaller in alloys. The energy above the hull mostly cancels these steps. A frozen 4f shell overstates the lanthanides' contraction. In our r²SCAN tests against measured cells, insulators' volumes were typically 2% too large with Pr or Nd and 1 to 2% too small with Dy to Tm, against 0.5% too large with Y, La or Lu. Pr's filled 4f level can really lie above the anions' bands, and narrow the gap greatly. Pr₂O₃'s measured optical gap is 3.9 eV (quoted by Boust et al., arXiv:2110.00400), while in our test HSE06 gave 5.3 with Pr's 4f shell frozen.", "The gap in r²SCAN is usually too narrow, unless a real 4f level lies inside it."], "values": {"formation_energy_eV_per_atom": -3.12, "energy_above_hull_meV_per_atom": 0, "band_gap_eV": 3.47, "gap_is_direct": false, "least_direct_gap_eV": 3.51, "density_g_per_cm3": 5.53, "volume_Å3_per_atom": 13.02, "magnetic_order_without_4f_moments": "none", "dimensions_of_bonding": 3, "is_polar": false, "nearest_neighbours_Å": {"Nb–O": 1.79, "Pr–O": 2.46}, "neighbours": {"Pr": "8 O at 2.46 to 2.54 Å [1 more O at 3.31 Å]", "Nb1, Nb2 and Nb3": "6 O at 1.79 to 2.23 Å [NbO₆ octahedron, uneven bonds, angles 76 to 106°]", "O1": "2 Nb at 1.79 and 2.18 Å (149° apart)", "O2, O3 and O8": "2 Nb at 1.92 to 2.05 Å (129 to 138° apart) and 1 Pr at 2.51 to 2.54 Å", "O4 and O5": "2 Nb at 1.99 to 2.23 Å (103 to 104° apart) and 2 Pr at 2.46 to 2.54 Å", "O6 and O7": "2 Nb at 1.83 to 2.01 Å (148 to 149° apart)", "O9": "2 Nb at 1.94 and 2.11 Å (155° apart) and 1 Pr at 2.49 Å"}, "shortest_distances_of_other_pairs_Å": {"Nb–Nb": 3.32, "Pr–Nb": 3.47, "Pr–Pr": 3.99}, "lowest_mixture_of_other_formulas": [{"formula": "Nb2O5", "space_group": "C2/c", "share_of_atoms": 0.538, "formation_energy_eV_per_atom": -2.889, "structure_is_from": "the Materials Project"}, {"formula": "PrNbO4", "space_group": "C2/c", "share_of_atoms": 0.462, "formation_energy_eV_per_atom": -3.379, "structure_is_from": "the Materials Project"}], "energy_above_that_mixture_meV_per_atom": -5}, "measured": ["Measured at 293 K: a = 5.378 Å, b = 7.602 Å, c = 16.344 Å and β = 92.21° (Torardi et al., Journal of Solid State Chemistry, 1985; COD 1546029). The relaxed volume is 1.4% larger. In the measured cell, the relaxed fractional coordinates put every atom within 0.03 Å of its measured place.", "Measured: volume 12.84 Å³/atom (293 K, diffraction)."], "structure": {"cell": {"a": 5.404, "b": 7.645, "c": 16.4, "beta": 92.13}, "sites": [["Pr", "4e", 0.032, 0.2499, 0.4675], ["Nb", "4e", 0.0078, 0.0294, 0.2487], ["Nb", "4e", 0.4726, 0.0178, 0.6003], ["Nb", "4e", 0.4797, -0.0015, 0.1007], ["O", "4e", 0.0947, 0.2451, 0.7418], ["O", "4e", 0.1516, 0.5516, 0.6437], ["O", "4e", 0.1559, 0.5588, 0.1438], ["O", "4e", 0.2667, 0.5367, 0.4827], ["O", "4e", 0.2671, 0.5351, 0.983], ["O", "4e", 0.315, 0.5483, 0.8112], ["O", "4e", 0.3193, 0.5529, 0.3101], ["O", "4e", 0.3549, 0.2488, 0.0814], ["O", "4e", 0.4439, 0.2488, 0.9045]], "relaxed_in": "r²SCAN", "before_relaxation": {"source": "a measured one from the Crystallography Open Database", "space_group": "P2_1/c", "cell": {"a": 5.378, "b": 7.602, "c": 16.344, "beta": 92.21}, "sites": [["Pr", "4e", 0.0326, 0.2499, 0.4686], ["Nb", "4e", 0.0084, 0.0304, 0.2485], ["Nb", "4e", 0.4727, 0.0147, 0.6001], ["Nb", "4e", 0.4778, 0.0006, 0.1005], ["O", "4e", 0.0966, 0.2458, 0.7409], ["O", "4e", 0.1518, 0.5538, 0.6437], ["O", "4e", 0.1544, 0.5599, 0.1437], ["O", "4e", 0.2649, 0.5365, 0.4833], ["O", "4e", 0.2652, 0.5357, 0.9835], ["O", "4e", 0.3165, 0.5491, 0.811], ["O", "4e", 0.3201, 0.5545, 0.3103], ["O", "4e", 0.3548, 0.2491, 0.0814], ["O", "4e", 0.4405, 0.2499, 0.9046]]}}, "notes_on_the_results": {"notes": ["Through its 8 O, Pr shares edges with 2 Pr and 6 Nb, and corners with 4 Nb. Through its 6 O, Nb1 shares corners with 2 Pr and 6 Nb (Nb–O–Nb 129 to 149°). Through their 6 O, Nb2 and Nb3 each share edges with 3 Pr and 1 Nb, and corners with 1 Pr and 4 Nb (Nb–O–Nb 129 to 155°).", "Another structure of this formula, one built by analogy with a form of PrTa₃O₉, in space group P2_1/m, lies 5 meV per atom above the crystal, which counts as a tie, and has nearly the same volume.", "The relaxed crystal is itself among the listed phases, one from the Materials Project, and the Materials Project or the COD lists a sample in its space group.", "No moments survive from a start with parallel spins.", "The band gap is indirect, from a point near k = (0.13, 0.31, −0.35) to Γ. The least direct gap lies at a point near k = (0.06, 0, −0.07). Here k is in the reciprocal axes of the conventional cell."]}, "run_times": {"relaxation_and_ground_state": ["The learned potential PET-OMat, first guess at the structure, which DFT may not use (52 atoms): 22 s on 4 vCPUs (AMD EPYC).", "Our DFT code, r²SCAN single point, 2 runs (52 atoms): 13 s (75 k-points) and 19 s (12 k-points, spin-polarised) on 16 vCPUs.", "Our DFT code, r²SCAN relaxation (52 atoms, 12 k-points, 7 steps): 22 s on 16 vCPUs (Intel Xeon).", "Our DFT code, r²SCAN single point with band energies, 3 runs (52 atoms, 12 k-points): from 24 s (bands at 40 k-points) to 41 s (bands at 43 k-points) on 16 vCPUs (Intel Xeon), summing to 96 s.", "Together these used 41 vCPU-minutes."]}}